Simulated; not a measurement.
{"formula": "Ti6AlSb2", "space_group": "P-62m", "property": "electric field gradients and quadrupole couplings", "method": {"name": "r²SCAN", "program": "dft", "known_error": "In our tests on 74 crystals, 83 quadrupole couplings of various elements lay typically 10% from the measured ones, and within 25% four times in five, though small ones can be far off."}, "notes": ["The gradients are for atoms at rest. Vzz is the tensor's principal value of largest size. A coupling is the size of eQVzz/h, for the isotope's tabulated quadrupole moment Q (Stone, IAEA, INDC(NDS)-0833, 2021). A site's number counts its element's sites in the structure's order.", "Spin–orbit coupling is left out, which can move the gradients at and beside Sb. In our tests it moved some heavy elements' by next to nothing, and Bi's in Bi₂Se₃ by over half."], "caution": "Some of these results are doubtful; see the notes after them.", "values": {"sites": {"Ti1": {"Vzz_1e21_V_per_m2": -4.3, "asymmetry": 0.51, "isotope": "49Ti", "quadrupole_coupling_size_MHz": 25.7, "highest_NQR_line_MHz": 5.35}, "Ti2": {"Vzz_1e21_V_per_m2": -1.42, "asymmetry": 0.74, "isotope": "49Ti", "quadrupole_coupling_size_MHz": 8.46, "highest_NQR_line_MHz": 1.71}, "Al": {"Vzz_1e21_V_per_m2": -1.88, "asymmetry": 0.0, "isotope": "27Al", "quadrupole_coupling_size_MHz": 6.65, "highest_NQR_line_MHz": 2.0}, "Sb": {"Vzz_1e21_V_per_m2": 5.02, "asymmetry": 0.0, "Vzz_axis": "along c", "isotope": "121Sb", "quadrupole_coupling_size_MHz": 65.8, "highest_NQR_line_MHz": 19.8}}}, "structure": {"cell": {"a": 7.088, "c": 3.792}, "sites": [["Ti", "3f", 0.3952, 0, 0], ["Ti", "3g", 0.7619, 0, 0.5], ["Al", "1a", 0, 0, 0], ["Sb", "2d", "1/3", "2/3", 0.5]], "relaxed_in": "r²SCAN", "starting_structure": "a calculated one from the Open Quantum Materials Database"}, "ground_state": {"method": "r²SCAN", "program": "dft", "energy_above_hull_meV_per_atom": 45, "magnetic_order": "none"}, "notes_on_the_results": {"notes": ["By Löwdin's projections, Sb's p orbital along the axis of Vzz holds 1.29 electrons, and the two across it 1.33 each on average. These counts move charge from anions to cations, so they compare only between sites with like neighbours, and to about 0.03 electron. In our tests an imbalance of under 0.2 electron followed the gradient poorly.", "At Ti1, Ti2 and Al, a coarser mesh of k-points may change the gradient by up to a quarter, or by 0.04 × 10²¹ V/m² where it is small."]}, "run_times": {"this_property": ["r²SCAN single point with electric field gradients (9 atoms, 3,168 k-points): 16 s on 16 vCPUs (AMD EPYC).", "r²SCAN single point with electric field gradients (9 atoms, 1,377 k-points): 28 s on 4 vCPUs (AMD EPYC).", "r²SCAN single point (9 atoms, 637 k-points): 30 s on 4 vCPUs (Intel Xeon).", "Together these used 8.1 vCPU-minutes."]}}